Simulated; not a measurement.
{"formula": "C27H34N6RuSi3", "space_group": "R3", "property": "effective masses", "method": {"name": "r²SCAN+rVV10 without spin–orbit coupling or phonons, as the bare bands' conductivity masses, averaged over each edge's carriers at 300 K", "program": "The DFT code and BoltzTraP2 26.3.1"}, "notes": ["A carrier's mass is the harmonic mean over directions.", "The distance to the next band is the least at one k-point, among the states within 0.1 eV of the edge.", "A density-of-states mass gives the effective density of states at 300 K, and can lie under the conductivity mass where a band isn't parabolic.", "Values are capped at 50 mₑ. A heavier mass is only rough, and the interpolation's noise can make it far too light.", "Coordinates of k are in the reciprocal axes of the conventional cell.", "The remaining notes are on the crystal's structure and ground state.", "In a crystal of molecules, the gap in r²SCAN+rVV10 was typically 35 to 45% narrower than by G₀W₀ in our tests."], "values": {"electron_mass_mₑ": "over 50", "electron_masses_by_direction_mₑ": {"in the ab plane": 44, "along c": "over 50"}, "electron_density_of_states_mass_mₑ": 19, "effective_density_of_conduction_states_at_300_K_per_cm3": 2.1e+21, "conduction_bottom_at": "zone-boundary point k = (0.5, 0.5, 0)", "distance_to_the_next_conduction_band_eV": 0.0, "hole_mass_mₑ": "over 50", "hole_masses_by_direction_mₑ": {"in the ab plane": "over 50", "along c": 46}, "hole_density_of_states_mass_mₑ": 16, "effective_density_of_valence_states_at_300_K_per_cm3": 1.6e+21, "valence_top_at": "near k = (0, 0, 0.51)", "distance_to_the_next_valence_band_eV": 0.0}, "structure": {"cell": {"a": 15.088, "c": 10.957}, "sites": [["N", "9b", 0.0412, 0.8131, 0], ["N", "9b", 0.0434, 0.1336, 0.1296], ["H", "3a", 0, 0, 0.8639], ["H", "9b", 0.0299, 0.6776, 0.925], ["H", "9b", 0.0926, 0.904, 0.7402], ["H", "9b", 0.1035, 0.421, 0.0395], ["H", "9b", 0.1108, 0.6694, 0.3856], ["H", "9b", 0.1083, 0.4147, 0.5343], ["H", "9b", 0.1259, 0.0981, 0.6812], ["H", "9b", 0.1424, 0.39, 0.3126], ["H", "9b", 0.1381, 0.3857, 0.679], ["H", "9b", 0.1516, 0.6878, 0.1108], ["H", "9b", 0.1457, 0.0745, 0.2546], ["H", "9b", 0.1601, 0.3325, 0.546], ["Ru", "3a", 0, 0, 0.0067], ["Si", "9b", 0.1512, 0.1146, 0.9067], ["C", "9b", 0.0052, 0.6047, 0.6636], ["C", "9b", 0.0105, 0.8499, 0.747], ["C", "9b", 0.0134, 0.4635, 0.9279], ["C", "9b", 0.0176, 0.5207, 0.826], ["C", "9b", 0.0287, 0.2306, 0.295], ["C", "9b", 0.0919, 0.8718, 0.0982], ["C", "9b", 0.1244, 0.7405, 0.0921], ["C", "9b", 0.1456, 0.0053, 0.2285], ["C", "9b", 0.1636, 0.4013, 0.584]], "relaxed_in": "r²SCAN+rVV10", "starting_structure": "a measured one from the Crystallography Open Database"}, "ground_state": {"method": "r²SCAN+rVV10", "program": "dft", "energy_above_hull_meV_per_atom": 205, "magnetic_order": "none"}, "notes_on_the_results": {"notes": ["The conduction band comes within 0.02 eV of its bottom at the zone-boundary point k = (0.5, 0, 0.5) too.", "Electrons, whose edge lies at the zone-boundary point k = (0.5, 0.5, 0): 44.5 mₑ in the ab plane and 88 along c, with a harmonic mean of 53. Their band comes within 0.02 eV of that edge at the zone-boundary point k = (0.5, 0, 0.5), where the gap counts as direct. Their density-of-states mass, with all bands and valleys, is 19.3 mₑ. At the edge's own wavevector, the next band lies 0.08 eV higher. Among the states within 0.1 eV of the edge, that vertical distance falls to zero.", "The valence band comes within 0.02 eV of its top at the zone-boundary point k = (0.5, 0, 0.5) too.", "Holes, whose edge lies at a point near k = (0, 0, 0.51): 53 mₑ in the ab plane and 46.3 along c, with a harmonic mean of 51. Their band comes within 0.02 eV of that edge at the zone-boundary point k = (0.5, 0, 0.5), where the gap counts as direct. Their density-of-states mass, with all bands and valleys, is 16.2 mₑ. At the edge's own wavevector, the next band lies 0.05 eV lower. Among the states within 0.1 eV of the edge, that vertical distance falls to zero."], "on_the_method": {"known_error": "We have no test on crystals of molecules or on bands as narrow as its electrons' and holes', whose masses depend strongly on the functional, and whose real carriers often hop as small polarons."}}, "run_times": {"this_property": ["r²SCAN+rVV10 single point with band energies, 5 runs (71 atoms, 3×3×3 k-mesh): from 14 s (bands at 2 k-points) to 4.0 min (bands at 320 k-points) on 16 vCPUs, summing to 7.8 min.", "BoltzTraP2, band interpolation and Boltzmann transport (71 atoms, 5 bands, 45 irreducible k-points): 2 s on 4 vCPUs (AMD EPYC).", "Together these used 2.1 vCPU-hours."]}}